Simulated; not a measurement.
{"material": "amorphous P₀.₇Hf₀.₃O₂.₃₅ on GaN", "family": "amorphous insulators on GaN and silicon carbide", "design": {"channel": "GaN", "host": "P", "guest": "Hf", "share": 0.3, "nitrogen": 0}, "what": "one periodic stack of amorphous P₀.₇Hf₀.₃O₂.₃₅ and GaN(0001), with two interfaces", "formula": "Ga120Hf10H18N120O89P24", "method": "Quenched from the melt with the learned potential PET-MAD, and partly relaxed in r²SCAN with the channel's inner planes held. The barriers use this stack's line-up, HSE06 edges for the channel, and dielectric-dependent PBE0 edges for the vibrating glass. The channel is two mirrored halves, whose backs are capped with hydrogen and face each other across a gap.", "check_against_measurements": {"summary": "Barriers for holes were compared with 18 photoemission values from three groups, mostly of simple oxides on GaN. A change of insulator within one group's values was 0.63 eV off, against 1.03 eV for predicting no change, but among the metal oxides alone it was hardly better than predicting no change. Barriers for electrons failed the same check (1.6 eV off, no better than no change), and oxynitrides, the interface's own dipole and the other properties are unchecked.", "properties": {"barrier for holes": {"bar": "missed, with an error in a change of 0.63 eV, where 0.5 was allowed and predicting no change gives 1.03", "least_change_taken_as_resolved": "0.65 eV"}}, "failed": {"barrier for electrons": "an error in a change of 1.63 eV, against a bar of 0.50 and 1.60 for predicting no change"}}, "known_limit": "Against 12 measured cases on GaN and SiC, ten of this method's conduction edges were within about 0.8 eV, as often high as low. MgO's was about 3 eV too low, and that of an oxide of Al and Ti 1.5 eV too high. So a change in the barrier for electrons between insulators was no better than predicting none.", "caveats": ["By our own rule, a cell is partly crystallised if its cations' strongest Bragg peak is over half a perfect crystal's. Glassy ones have 0.15 to 0.4 of it, and some lie between.", "The hybrid's gaps of these glasses can miss those of real films by about 2 eV either way. Silica's is 9.9 eV against a measured 8.9 (Afanas'ev and Stesmans, 2000), and MgO's barriers on GaN are 2.3 eV for holes and 0.1 for electrons, against a measured 1.2 and 2.8 (Supardan and colleagues, 2019)."], "quench_ps": 14.1, "partly_crystallised": false, "strongest_bragg_peak_of_the_cations": 0.215, "barriers_ev": {"electrons": 4.243, "holes": 1.51}, "r2scan_gap_at_one_k_point_ev": 1.646, "largest_force_left_ev_angstrom": 0.057, "structure_from_learned_potential": {"lattice_angstrom": [[9.567, 5.524, 0.0], [-9.567, 5.524, 0.0], [0.0, 0.0, 48.186]], "sites_fractional": [["Ga", 0.0036, 0.5007, 0.5814], ["Ga", 0.1747, 0.843, 0.582], ["Ga", 0.0019, 0.0022, 0.5819], ["Ga", 0.1707, 0.3348, 0.5826], ["Ga", 0.3351, 0.6669, 0.5869], ["Ga", 0.3383, 0.1738, 0.5792], ["Ga", 0.5117, 0.5062, 0.5846], ["Ga", 0.6701, 0.8361, 0.5801], ["Ga", 0.5017, 0.9986, 0.5812], ["Ga", 0.6625, 0.3292, 0.582], ["Ga", 0.8349, 0.6708, 0.5794], ["Ga", 0.8395, 0.1691, 0.5818], ["N", 0.1707, 0.6717, 0.5705], ["N", 0.3401, 0.007, 0.5678], ["N", 0.1672, 0.167, 0.5689], ["N", 0.3394, 0.5023, 0.5714], ["N", 0.4994, 0.8301, 0.5694], ["N", 0.5056, 0.3401, 0.5676], ["N", 0.669, 0.6701, 0.5671], ["N", 0.8377, 0.0041, 0.5679], ["N", 0.6704, 0.166, 0.5693], ["N", 0.8329, 0.4986, 0.5704], ["N", 0.007, 0.8378, 0.5685], ["N", 0.0057, 0.3352, 0.5684], ["Ga", 0.1683, 0.6678, 0.5292], ["Ga", 0.3342, 0.0008, 0.5278], ["Ga", 0.1661, 0.1667, 0.5282], ["Ga", 0.335, 0.501, 0.5299], ["Ga", 0.4991, 0.8318, 0.5288], ["Ga", 0.5013, 0.3355, 0.5279], ["Ga", 0.6658, 0.6663, 0.5277], ["Ga", 0.834, 0.0006, 0.5279], ["Ga", 0.6672, 0.1663, 0.5285], ["Ga", 0.833, 0.4993, 0.5286], ["Ga", 0.0016, 0.8346, 0.5281], ["Ga", 0.001, 0.3331, 0.5282], ["N", 0.0, 0.5, 0.5151], ["N", 0.1667, 0.8333, 0.5151], ["N", 0.0, 0.0, 0.5151], ["N", 0.1667, 0.3333, 0.5151], ["N", 0.3333, 0.6667, 0.5151], ["N", 0.3333, 0.1667, 0.5151], ["N", 0.5, 0.5, 0.5151], ["N", 0.6667, 0.8333, 0.5151], ["N", 0.5, 0.0, 0.5151], ["N", 0.6667, 0.3333, 0.5151], ["N", 0.8333, 0.6667, 0.5151], ["N", 0.8333, 0.1667, 0.5151], ["Ga", 0.0, 0.5, 0.4745], ["Ga", 0.1667, 0.8333, 0.4745], ["Ga", 0.0, 0.0, 0.4745], ["Ga", 0.1667, 0.3333, 0.4745], ["Ga", 0.3333, 0.6667, 0.4745], ["Ga", 0.3333, 0.1667, 0.4745], ["Ga", 0.5, 0.5, 0.4745], ["Ga", 0.6667, 0.8333, 0.4745], ["Ga", 0.5, 0.0, 0.4745], ["Ga", 0.6667, 0.3333, 0.4745], ["Ga", 0.8333, 0.6667, 0.4745], ["Ga", 0.8333, 0.1667, 0.4745], ["N", 0.1667, 0.6667, 0.4612], ["N", 0.3333, 1.0, 0.4612], ["N", 0.1667, 0.1667, 0.4612], ["N", 0.3333, 0.5, 0.4612], ["N", 0.5, 0.8333, 0.4612], ["N", 0.5, 0.3333, 0.4612], ["N", 0.6667, 0.6667, 0.4612], ["N", 0.8333, 1.0, 0.4612], ["N", 0.6667, 0.1667, 0.4612], ["N", 0.8333, 0.5, 0.4612], ["N", 0.0, 0.8333, 0.4612], ["N", 1.0, 0.3333, 0.4612], ["Ga", 0.1667, 0.6667, 0.4206], ["Ga", 0.3333, 1.0, 0.4206], ["Ga", 0.1667, 0.1667, 0.4206], ["Ga", 0.3333, 0.5, 0.4206], ["Ga", 0.5, 0.8333, 0.4206], ["Ga", 0.5, 0.3333, 0.4206], ["Ga", 0.6667, 0.6667, 0.4206], ["Ga", 0.8333, 1.0, 0.4206], ["Ga", 0.6667, 0.1667, 0.4206], ["Ga", 0.8333, 0.5, 0.4206], ["Ga", 0.0, 0.8333, 0.4206], ["Ga", 1.0, 0.3333, 0.4206], ["N", 0.0, 0.5, 0.4073], ["N", 0.1667, 0.8333, 0.4073], ["N", 0.0, 0.0, 0.4073], ["N", 0.1667, 0.3333, 0.4073], ["N", 0.3333, 0.6667, 0.4073], ["N", 0.3333, 0.1667, 0.4073], ["N", 0.5, 0.5, 0.4073], ["N", 0.6667, 0.8333, 0.4073], ["N", 0.5, 0.0, 0.4073], ["N", 0.6667, 0.3333, 0.4073], ["N", 0.8333, 0.6667, 0.4073], ["N", 0.8333, 0.1667, 0.4073], ["Ga", 0.0, 0.5, 0.3667], ["Ga", 0.1667, 0.8333, 0.3667], ["Ga", 0.0, 0.0, 0.3667], ["Ga", 0.1667, 0.3333, 0.3667], ["Ga", 0.3333, 0.6667, 0.3667], ["Ga", 0.3333, 0.1667, 0.3667], ["Ga", 0.5, 0.5, 0.3667], ["Ga", 0.6667, 0.8333, 0.3667], ["Ga", 0.5, 0.0, 0.3667], ["Ga", 0.6667, 0.3333, 0.3667], ["Ga", 0.8333, 0.6667, 0.3667], ["Ga", 0.8333, 0.1667, 0.3667], ["N", 0.1667, 0.6667, 0.3534], ["N", 0.3333, 1.0, 0.3534], ["N", 0.1667, 0.1667, 0.3534], ["N", 0.3333, 0.5, 0.3534], ["N", 0.5, 0.8333, 0.3534], ["N", 0.5, 0.3333, 0.3534], ["N", 0.6667, 0.6667, 0.3534], ["N", 0.8333, 1.0, 0.3534], ["N", 0.6667, 0.1667, 0.3534], ["N", 0.8333, 0.5, 0.3534], ["N", 0.0, 0.8333, 0.3534], ["N", 1.0, 0.3333, 0.3534], ["H", 0.3333, 1.0, 0.3322], ["H", 0.1667, 0.1667, 0.3322], ["H", 0.3333, 0.5, 0.3322], ["H", 0.5, 0.8333, 0.3322], ["H", 0.6667, 0.6667, 0.3322], ["H", 0.6667, 0.1667, 0.3322], ["H", 0.8333, 0.5, 0.3322], ["H", 0.0, 0.8333, 0.3322], ["H", 1.0, 0.3333, 0.3322], ["Ga", 0.0045, 0.4969, 0.9996], ["Ga", 0.1653, 0.8369, 1.0], ["Ga", 0.9968, 0.0006, 0.0003], ["Ga", 0.1657, 0.3368, 0.0059], ["Ga", 0.3328, 0.6706, 0.9996], ["Ga", 0.326, 0.1679, 0.0001], ["Ga", 0.512, 0.4968, 0.9955], ["Ga", 0.6615, 0.8335, 0.0011], ["Ga", 0.5004, 0.0078, 0.0003], ["Ga", 0.6543, 0.3356, 0.0004], ["Ga", 0.8369, 0.6636, 0.999], ["Ga", 0.8282, 0.1653, 0.0031], ["N", 0.1647, 0.6683, 0.0131], ["N", 0.3315, 0.0044, 0.0133], ["N", 0.161, 0.1664, 0.0141], ["N", 0.3398, 0.5026, 0.0106], ["N", 0.4957, 0.8375, 0.0135], ["N", 0.4858, 0.3277, 0.0156], ["N", 0.6683, 0.6655, 0.0113], ["N", 0.8297, 0.996, 0.014], ["N", 0.6647, 0.1735, 0.0143], ["N", 0.8349, 0.4958, 0.0122], ["N", 0.9958, 0.8339, 0.0131], ["N", 0.998, 0.3316, 0.0153], ["Ga", 0.1662, 0.6671, 0.0536], ["Ga", 0.3334, 0.001, 0.0537], ["Ga", 0.1666, 0.1654, 0.0548], ["Ga", 0.337, 0.502, 0.0534], ["Ga", 0.4993, 0.8345, 0.054], ["Ga", 0.498, 0.3325, 0.0546], ["Ga", 0.6669, 0.6656, 0.0529], ["Ga", 0.8332, 0.9989, 0.0543], ["Ga", 0.6657, 0.1679, 0.0543], ["Ga", 0.8337, 0.4991, 0.0533], ["Ga", 0.9992, 0.833, 0.0537], ["Ga", 0.9989, 0.3335, 0.0553], ["N", 0.0, 0.5, 0.0672], ["N", 0.1667, 0.8333, 0.0672], ["N", 0.0, 0.0, 0.0672], ["N", 0.1667, 0.3333, 0.0672], ["N", 0.3333, 0.6667, 0.0672], ["N", 0.3333, 0.1667, 0.0672], ["N", 0.5, 0.5, 0.0672], ["N", 0.6667, 0.8333, 0.0672], ["N", 0.5, 0.0, 0.0672], ["N", 0.6667, 0.3333, 0.0672], ["N", 0.8333, 0.6667, 0.0672], ["N", 0.8333, 0.1667, 0.0672], ["Ga", 0.0, 0.5, 0.1078], ["Ga", 0.1667, 0.8333, 0.1078], ["Ga", 0.0, 0.0, 0.1078], ["Ga", 0.1667, 0.3333, 0.1078], ["Ga", 0.3333, 0.6667, 0.1078], ["Ga", 0.3333, 0.1667, 0.1078], ["Ga", 0.5, 0.5, 0.1078], ["Ga", 0.6667, 0.8333, 0.1078], ["Ga", 0.5, 0.0, 0.1078], ["Ga", 0.6667, 0.3333, 0.1078], ["Ga", 0.8333, 0.6667, 0.1078], ["Ga", 0.8333, 0.1667, 0.1078], ["N", 0.1667, 0.6667, 0.1211], ["N", 0.3333, 1.0, 0.1211], ["N", 0.1667, 0.1667, 0.1211], ["N", 0.3333, 0.5, 0.1211], ["N", 0.5, 0.8333, 0.1211], ["N", 0.5, 0.3333, 0.1211], ["N", 0.6667, 0.6667, 0.1211], ["N", 0.8333, 1.0, 0.1211], ["N", 0.6667, 0.1667, 0.1211], ["N", 0.8333, 0.5, 0.1211], ["N", 0.0, 0.8333, 0.1211], ["N", 1.0, 0.3333, 0.1211], ["Ga", 0.1667, 0.6667, 0.1617], ["Ga", 0.3333, 1.0, 0.1617], ["Ga", 0.1667, 0.1667, 0.1617], ["Ga", 0.3333, 0.5, 0.1617], ["Ga", 0.5, 0.8333, 0.1617], ["Ga", 0.5, 0.3333, 0.1617], ["Ga", 0.6667, 0.6667, 0.1617], ["Ga", 0.8333, 1.0, 0.1617], ["Ga", 0.6667, 0.1667, 0.1617], ["Ga", 0.8333, 0.5, 0.1617], ["Ga", 0.0, 0.8333, 0.1617], ["Ga", 1.0, 0.3333, 0.1617], ["N", 0.0, 0.5, 0.175], ["N", 0.1667, 0.8333, 0.175], ["N", 0.0, 0.0, 0.175], ["N", 0.1667, 0.3333, 0.175], ["N", 0.3333, 0.6667, 0.175], ["N", 0.3333, 0.1667, 0.175], ["N", 0.5, 0.5, 0.175], ["N", 0.6667, 0.8333, 0.175], ["N", 0.5, 0.0, 0.175], ["N", 0.6667, 0.3333, 0.175], ["N", 0.8333, 0.6667, 0.175], ["N", 0.8333, 0.1667, 0.175], ["Ga", 0.0, 0.5, 0.2156], ["Ga", 0.1667, 0.8333, 0.2156], ["Ga", 0.0, 0.0, 0.2156], ["Ga", 0.1667, 0.3333, 0.2156], ["Ga", 0.3333, 0.6667, 0.2156], ["Ga", 0.3333, 0.1667, 0.2156], ["Ga", 0.5, 0.5, 0.2156], ["Ga", 0.6667, 0.8333, 0.2156], ["Ga", 0.5, 0.0, 0.2156], ["Ga", 0.6667, 0.3333, 0.2156], ["Ga", 0.8333, 0.6667, 0.2156], ["Ga", 0.8333, 0.1667, 0.2156], ["N", 0.1667, 0.6667, 0.2289], ["N", 0.3333, 1.0, 0.2289], ["N", 0.1667, 0.1667, 0.2289], ["N", 0.3333, 0.5, 0.2289], ["N", 0.5, 0.8333, 0.2289], ["N", 0.5, 0.3333, 0.2289], ["N", 0.6667, 0.6667, 0.2289], ["N", 0.8333, 1.0, 0.2289], ["N", 0.6667, 0.1667, 0.2289], ["N", 0.8333, 0.5, 0.2289], ["N", 0.0, 0.8333, 0.2289], ["N", 1.0, 0.3333, 0.2289], ["H", 0.3333, 1.0, 0.25], ["H", 0.1667, 0.1667, 0.25], ["H", 0.3333, 0.5, 0.25], ["H", 0.5, 0.8333, 0.25], ["H", 0.6667, 0.6667, 0.25], ["H", 0.6667, 0.1667, 0.25], ["H", 0.8333, 0.5, 0.25], ["H", 0.0, 0.8333, 0.25], ["H", 1.0, 0.3333, 0.25], ["O", 0.6153, 0.9929, 0.8372], ["O", 0.3153, 0.6529, 0.6241], ["P", 0.4076, 0.3272, 0.8322], ["O", 0.1949, 0.8194, 0.8826], ["O", 0.0645, 0.5659, 0.6653], ["O", 0.008, 0.0043, 0.7869], ["P", 0.8733, 0.2975, 0.8826], ["O", 0.3146, 0.6711, 0.9614], ["O", 0.3627, 0.2244, 0.6166], ["O", 0.5596, 0.3669, 0.8392], ["P", 0.7346, 0.5897, 0.7704], ["O", 0.3039, 0.8455, 0.6615], ["O", 0.8226, 0.9937, 0.908], ["O", 0.3843, 0.3885, 0.9083], ["P", 0.8552, 0.1803, 0.6513], ["P", 0.7071, 0.7274, 0.8384], ["Hf", 0.4283, 0.5879, 0.7934], ["P", 0.9472, 0.475, 0.6459], ["O", 0.3764, 0.9573, 0.9242], ["O", 0.7053, 0.8499, 0.6178], ["O", 0.1652, 0.2976, 0.6204], ["O", 0.5989, 0.4117, 0.9707], ["O", 0.015, 0.302, 0.8779], ["O", 0.0261, 0.0505, 0.962], ["O", 0.4623, 0.9522, 0.6186], ["O", 0.8434, 0.4043, 0.8688], ["P", 0.314, 0.545, 0.7282], ["O", 0.2689, 0.7521, 0.839], ["P", 0.601, 0.7289, 0.9418], ["O", 0.7362, 0.3273, 0.7234], ["O", 0.297, 0.5453, 0.7594], ["O", 0.7295, 0.2531, 0.8204], ["O", 0.9516, 0.7574, 0.9153], ["O", 0.1756, 0.0473, 0.9212], ["P", 0.4787, 0.2366, 0.6353], ["O", 0.842, 0.7195, 0.6162], ["O", 0.5786, 0.9404, 0.742], ["O", 0.0294, 0.5395, 0.8317], ["O", 0.2252, 0.923, 0.804], ["O", 0.7624, 0.5052, 0.792], ["O", 0.0099, 0.4639, 0.6183], ["P", 0.18, 0.5839, 0.8369], ["O", 0.5596, 0.7545, 0.914], ["O", 0.5358, 0.2158, 0.9231], ["Hf", 0.7025, 0.5769, 0.6524], ["Hf", 0.5264, 0.3881, 0.9313], ["O", 0.2844, 0.3976, 0.7194], ["O", 0.7608, 0.1515, 0.8739], ["O", 0.112, 0.2306, 0.9272], ["O", 0.012, 0.223, 0.662], ["P", 0.8281, 0.6711, 0.9334], ["O", 0.322, 0.3393, 0.8557], ["O", 0.8249, 0.1511, 0.9666], ["O", 0.5985, 0.5876, 0.7739], ["P", 0.1663, 0.2947, 0.6516], ["O", 0.3944, 0.3949, 0.806], ["O", 0.5297, 0.3683, 0.7164], ["O", 0.8079, 0.7949, 0.6587], ["O", 0.4902, 0.0839, 0.8059], ["P", 0.8684, 0.8858, 0.7855], ["O", 0.6076, 0.2621, 0.6189], ["O", 0.857, 0.1735, 0.6196], ["O", 0.7611, 0.764, 0.941], ["O", 0.8716, 0.3146, 0.9145], ["P", 0.3411, 0.0321, 0.8192], ["O", 0.2925, 0.2175, 0.961], ["Hf", 0.2275, 0.3929, 0.8886], ["P", 0.3177, 0.8521, 0.8646], ["O", 0.5241, 0.0857, 0.9652], ["O", 0.0742, 0.4622, 0.9656], ["O", 0.631, 0.0487, 0.9214], ["O", 0.8594, 0.7463, 0.7736], ["O", 0.2132, 0.905, 0.6194], ["O", 0.5567, 0.6434, 0.829], ["O", 0.4787, 0.6423, 0.7246], ["P", 0.6259, 0.9208, 0.7687], ["O", 0.2237, 0.5411, 0.864], ["O", 0.6883, 0.0618, 0.7879], ["O", 0.5456, 0.5783, 0.6802], ["O", 0.8695, 0.6391, 0.9617], ["O", 0.3283, 0.1649, 0.8244], ["O", 0.4408, 0.8566, 0.8786], ["P", 0.6362, 0.0966, 0.8153], ["O", 0.75, 0.5194, 0.6904], ["O", 0.5734, 0.5238, 0.6201], ["O", 0.7633, 0.906, 0.7668], ["O", 0.7943, 0.8398, 0.8151], ["Hf", 0.2819, 0.6508, 0.6642], ["O", 0.5187, 0.5764, 0.9533], ["P", 0.6931, 0.4281, 0.7163], ["O", 0.97, 0.9801, 0.6208], ["Hf", 0.7772, 0.4526, 0.8326], ["O", 0.718, 0.8158, 0.8633], ["O", 0.1193, 0.6516, 0.9314], ["O", 0.2569, 0.4433, 0.6638], ["Hf", 0.3972, 0.3757, 0.6896], ["O", 0.2529, 0.5553, 0.8132], ["O", 0.2418, 0.5961, 0.7092], ["P", 0.5179, 0.074, 0.9332], ["P", 0.182, 0.5721, 0.9446], ["O", 0.5202, 0.3416, 0.659], ["O", 0.7122, 0.8117, 0.7061], ["O", 0.4814, 0.7585, 0.6795], ["Hf", 0.1643, 0.8522, 0.9247], ["O", 0.8414, 0.5195, 0.6399], ["O", 0.7756, 0.6371, 0.8428], ["O", 0.7513, 0.5515, 0.7407], ["O", 0.5246, 0.7984, 0.7872], ["Hf", 0.8916, 0.1568, 0.9306], ["P", 0.5699, 0.7191, 0.6974], ["P", 0.8343, 0.8471, 0.629], ["O", 0.166, 0.8786, 0.9644], ["Hf", 0.6581, 0.9419, 0.884], ["O", 0.3654, 0.9988, 0.8505], ["P", 0.3437, 0.9401, 0.6368], ["P", 0.1558, 0.1338, 0.9428], ["O", 0.7502, 0.0616, 0.6665], ["O", 0.7156, 0.5409, 0.9184], ["O", 0.2191, 0.5002, 0.9221], ["O", 0.8588, 0.3235, 0.6586], ["O", 0.6129, 0.8328, 0.9641], ["O", 0.2335, 0.2192, 0.6662], ["O", 0.41, 0.0913, 0.651]]}, "structure_after_r2scan": {"lattice_angstrom": [[9.567, 5.524, 0.0], [-9.567, 5.524, 0.0], [0.0, 0.0, 48.186]], "sites_fractional": [["Ga", 0.0026, 0.4981, 0.5813], ["Ga", 0.1737, 0.8403, 0.5821], ["Ga", 0.0007, 0.9996, 0.5824], ["Ga", 0.17, 0.3323, 0.5828], ["Ga", 0.334, 0.6638, 0.5868], ["Ga", 0.3372, 0.1713, 0.5792], ["Ga", 0.5112, 0.5035, 0.5849], ["Ga", 0.6698, 0.8338, 0.5804], ["Ga", 0.5011, 0.9959, 0.5814], ["Ga", 0.6614, 0.3263, 0.5819], ["Ga", 0.8343, 0.6682, 0.5793], ["Ga", 0.839, 0.1672, 0.5818], ["N", 0.1697, 0.6693, 0.5704], ["N", 0.3395, 0.0046, 0.5679], ["N", 0.1661, 0.1644, 0.5689], ["N", 0.3388, 0.4996, 0.5714], ["N", 0.4992, 0.8279, 0.5695], ["N", 0.5047, 0.3376, 0.5677], ["N", 0.6684, 0.6677, 0.5672], ["N", 0.8373, 0.002, 0.568], ["N", 0.6698, 0.1636, 0.5693], ["N", 0.832, 0.4961, 0.5702], ["N", 0.0066, 0.8361, 0.5685], ["N", 0.0054, 0.3331, 0.5684], ["Ga", 0.1682, 0.6675, 0.5293], ["Ga", 0.3342, 0.0005, 0.5279], ["Ga", 0.1657, 0.1663, 0.5284], ["Ga", 0.3349, 0.5006, 0.53], ["Ga", 0.4991, 0.8315, 0.5289], ["Ga", 0.5013, 0.3354, 0.528], ["Ga", 0.6656, 0.6661, 0.5278], ["Ga", 0.834, 0.0004, 0.5281], ["Ga", 0.6671, 0.1659, 0.5285], ["Ga", 0.8328, 0.499, 0.5286], ["Ga", 0.0017, 0.8346, 0.5282], ["Ga", 0.001, 0.3328, 0.5283], ["N", 0.0, 0.5, 0.5151], ["N", 0.1667, 0.8333, 0.5151], ["N", 0.0, 0.0, 0.5151], ["N", 0.1667, 0.3333, 0.5151], ["N", 0.3333, 0.6667, 0.5151], ["N", 0.3333, 0.1667, 0.5151], ["N", 0.5, 0.5, 0.5151], ["N", 0.6667, 0.8333, 0.5151], ["N", 0.5, 0.0, 0.5151], ["N", 0.6667, 0.3333, 0.5151], ["N", 0.8333, 0.6667, 0.5151], ["N", 0.8333, 0.1667, 0.5151], ["Ga", 0.0, 0.5, 0.4745], ["Ga", 0.1667, 0.8333, 0.4745], ["Ga", 0.0, 0.0, 0.4745], ["Ga", 0.1667, 0.3333, 0.4745], ["Ga", 0.3333, 0.6667, 0.4745], ["Ga", 0.3333, 0.1667, 0.4745], ["Ga", 0.5, 0.5, 0.4745], ["Ga", 0.6667, 0.8333, 0.4745], ["Ga", 0.5, 0.0, 0.4745], ["Ga", 0.6667, 0.3333, 0.4745], ["Ga", 0.8333, 0.6667, 0.4745], ["Ga", 0.8333, 0.1667, 0.4745], ["N", 0.1667, 0.6667, 0.4612], ["N", 0.3333, 1.0, 0.4612], ["N", 0.1667, 0.1667, 0.4612], ["N", 0.3333, 0.5, 0.4612], ["N", 0.5, 0.8333, 0.4612], ["N", 0.5, 0.3333, 0.4612], ["N", 0.6667, 0.6667, 0.4612], ["N", 0.8333, 1.0, 0.4612], ["N", 0.6667, 0.1667, 0.4612], ["N", 0.8333, 0.5, 0.4612], ["N", 0.0, 0.8333, 0.4612], ["N", 1.0, 0.3333, 0.4612], ["Ga", 0.1667, 0.6667, 0.4206], ["Ga", 0.3333, 1.0, 0.4206], ["Ga", 0.1667, 0.1667, 0.4206], ["Ga", 0.3333, 0.5, 0.4206], ["Ga", 0.5, 0.8333, 0.4206], ["Ga", 0.5, 0.3333, 0.4206], ["Ga", 0.6667, 0.6667, 0.4206], ["Ga", 0.8333, 1.0, 0.4206], ["Ga", 0.6667, 0.1667, 0.4206], ["Ga", 0.8333, 0.5, 0.4206], ["Ga", 0.0, 0.8333, 0.4206], ["Ga", 1.0, 0.3333, 0.4206], ["N", 0.0, 0.5, 0.4073], ["N", 0.1667, 0.8333, 0.4073], ["N", 0.0, 0.0, 0.4073], ["N", 0.1667, 0.3333, 0.4073], ["N", 0.3333, 0.6667, 0.4073], ["N", 0.3333, 0.1667, 0.4073], ["N", 0.5, 0.5, 0.4073], ["N", 0.6667, 0.8333, 0.4073], ["N", 0.5, 0.0, 0.4073], ["N", 0.6667, 0.3333, 0.4073], ["N", 0.8333, 0.6667, 0.4073], ["N", 0.8333, 0.1667, 0.4073], ["Ga", 0.0, 0.5, 0.3667], ["Ga", 0.1667, 0.8333, 0.3667], ["Ga", 0.0, 0.0, 0.3667], ["Ga", 0.1667, 0.3333, 0.3667], ["Ga", 0.3333, 0.6667, 0.3667], ["Ga", 0.3333, 0.1667, 0.3667], ["Ga", 0.5, 0.5, 0.3667], ["Ga", 0.6667, 0.8333, 0.3667], ["Ga", 0.5, 0.0, 0.3667], ["Ga", 0.6667, 0.3333, 0.3667], ["Ga", 0.8333, 0.6667, 0.3667], ["Ga", 0.8333, 0.1667, 0.3667], ["N", 0.1667, 0.6667, 0.3534], ["N", 0.3333, 1.0, 0.3534], ["N", 0.1667, 0.1667, 0.3534], ["N", 0.3333, 0.5, 0.3534], ["N", 0.5, 0.8333, 0.3534], ["N", 0.5, 0.3333, 0.3534], ["N", 0.6667, 0.6667, 0.3534], ["N", 0.8333, 1.0, 0.3534], ["N", 0.6667, 0.1667, 0.3534], ["N", 0.8333, 0.5, 0.3534], ["N", 0.0, 0.8333, 0.3534], ["N", 1.0, 0.3333, 0.3534], ["H", 0.3333, 1.0, 0.3322], ["H", 0.1667, 0.1667, 0.3322], ["H", 0.3333, 0.5, 0.3322], ["H", 0.5, 0.8333, 0.3322], ["H", 0.6667, 0.6667, 0.3322], ["H", 0.6667, 0.1667, 0.3322], ["H", 0.8333, 0.5, 0.3322], ["H", 0.0, 0.8333, 0.3322], ["H", 1.0, 0.3333, 0.3322], ["Ga", 0.0043, 0.4963, 0.9998], ["Ga", 0.1651, 0.8368, 0.9999], ["Ga", 0.997, 0.001, 0.0002], ["Ga", 0.1644, 0.3377, 0.0046], ["Ga", 0.3325, 0.6709, 0.9995], ["Ga", 0.3259, 0.1687, 0.9996], ["Ga", 0.5113, 0.4968, 0.9954], ["Ga", 0.6609, 0.8334, 0.001], ["Ga", 0.4986, 0.0071, 0.0001], ["Ga", 0.6537, 0.3357, 1.0], ["Ga", 0.8368, 0.6642, 0.999], ["Ga", 0.8292, 0.1652, 0.0018], ["N", 0.1644, 0.6681, 0.0132], ["N", 0.3311, 0.005, 0.0133], ["N", 0.1612, 0.168, 0.0139], ["N", 0.3392, 0.503, 0.0107], ["N", 0.4952, 0.8378, 0.0136], ["N", 0.4859, 0.328, 0.0156], ["N", 0.668, 0.6655, 0.0114], ["N", 0.8294, 0.9959, 0.0138], ["N", 0.6654, 0.173, 0.0135], ["N", 0.8343, 0.496, 0.0121], ["N", 0.9959, 0.8341, 0.0132], ["N", 0.9971, 0.3311, 0.0153], ["Ga", 0.1662, 0.6672, 0.0536], ["Ga", 0.3334, 0.0012, 0.0536], ["Ga", 0.1666, 0.1661, 0.0544], ["Ga", 0.3365, 0.5015, 0.0531], ["Ga", 0.499, 0.8345, 0.0539], ["Ga", 0.4978, 0.3325, 0.0546], ["Ga", 0.6668, 0.6656, 0.0529], ["Ga", 0.8332, 0.9991, 0.054], ["Ga", 0.6661, 0.168, 0.0538], ["Ga", 0.8336, 0.4991, 0.0532], ["Ga", 0.9991, 0.8331, 0.0536], ["Ga", 0.9989, 0.3332, 0.0551], ["N", 0.0, 0.5, 0.0672], ["N", 0.1667, 0.8333, 0.0672], ["N", 0.0, 0.0, 0.0672], ["N", 0.1667, 0.3333, 0.0672], ["N", 0.3333, 0.6667, 0.0672], ["N", 0.3333, 0.1667, 0.0672], ["N", 0.5, 0.5, 0.0672], ["N", 0.6667, 0.8333, 0.0672], ["N", 0.5, 0.0, 0.0672], ["N", 0.6667, 0.3333, 0.0672], ["N", 0.8333, 0.6667, 0.0672], ["N", 0.8333, 0.1667, 0.0672], ["Ga", 0.0, 0.5, 0.1078], ["Ga", 0.1667, 0.8333, 0.1078], ["Ga", 0.0, 0.0, 0.1078], ["Ga", 0.1667, 0.3333, 0.1078], ["Ga", 0.3333, 0.6667, 0.1078], ["Ga", 0.3333, 0.1667, 0.1078], ["Ga", 0.5, 0.5, 0.1078], ["Ga", 0.6667, 0.8333, 0.1078], ["Ga", 0.5, 0.0, 0.1078], ["Ga", 0.6667, 0.3333, 0.1078], ["Ga", 0.8333, 0.6667, 0.1078], ["Ga", 0.8333, 0.1667, 0.1078], ["N", 0.1667, 0.6667, 0.1211], ["N", 0.3333, 1.0, 0.1211], ["N", 0.1667, 0.1667, 0.1211], ["N", 0.3333, 0.5, 0.1211], ["N", 0.5, 0.8333, 0.1211], ["N", 0.5, 0.3333, 0.1211], ["N", 0.6667, 0.6667, 0.1211], ["N", 0.8333, 1.0, 0.1211], ["N", 0.6667, 0.1667, 0.1211], ["N", 0.8333, 0.5, 0.1211], ["N", 0.0, 0.8333, 0.1211], ["N", 1.0, 0.3333, 0.1211], ["Ga", 0.1667, 0.6667, 0.1617], ["Ga", 0.3333, 1.0, 0.1617], ["Ga", 0.1667, 0.1667, 0.1617], ["Ga", 0.3333, 0.5, 0.1617], ["Ga", 0.5, 0.8333, 0.1617], ["Ga", 0.5, 0.3333, 0.1617], ["Ga", 0.6667, 0.6667, 0.1617], ["Ga", 0.8333, 1.0, 0.1617], ["Ga", 0.6667, 0.1667, 0.1617], ["Ga", 0.8333, 0.5, 0.1617], ["Ga", 0.0, 0.8333, 0.1617], ["Ga", 1.0, 0.3333, 0.1617], ["N", 0.0, 0.5, 0.175], ["N", 0.1667, 0.8333, 0.175], ["N", 0.0, 0.0, 0.175], ["N", 0.1667, 0.3333, 0.175], ["N", 0.3333, 0.6667, 0.175], ["N", 0.3333, 0.1667, 0.175], ["N", 0.5, 0.5, 0.175], ["N", 0.6667, 0.8333, 0.175], ["N", 0.5, 0.0, 0.175], ["N", 0.6667, 0.3333, 0.175], ["N", 0.8333, 0.6667, 0.175], ["N", 0.8333, 0.1667, 0.175], ["Ga", 0.0, 0.5, 0.2156], ["Ga", 0.1667, 0.8333, 0.2156], ["Ga", 0.0, 0.0, 0.2156], ["Ga", 0.1667, 0.3333, 0.2156], ["Ga", 0.3333, 0.6667, 0.2156], ["Ga", 0.3333, 0.1667, 0.2156], ["Ga", 0.5, 0.5, 0.2156], ["Ga", 0.6667, 0.8333, 0.2156], ["Ga", 0.5, 0.0, 0.2156], ["Ga", 0.6667, 0.3333, 0.2156], ["Ga", 0.8333, 0.6667, 0.2156], ["Ga", 0.8333, 0.1667, 0.2156], ["N", 0.1667, 0.6667, 0.2289], ["N", 0.3333, 1.0, 0.2289], ["N", 0.1667, 0.1667, 0.2289], ["N", 0.3333, 0.5, 0.2289], ["N", 0.5, 0.8333, 0.2289], ["N", 0.5, 0.3333, 0.2289], ["N", 0.6667, 0.6667, 0.2289], ["N", 0.8333, 1.0, 0.2289], ["N", 0.6667, 0.1667, 0.2289], ["N", 0.8333, 0.5, 0.2289], ["N", 0.0, 0.8333, 0.2289], ["N", 1.0, 0.3333, 0.2289], ["H", 0.3333, 1.0, 0.25], ["H", 0.1667, 0.1667, 0.25], ["H", 0.3333, 0.5, 0.25], ["H", 0.5, 0.8333, 0.25], ["H", 0.6667, 0.6667, 0.25], ["H", 0.6667, 0.1667, 0.25], ["H", 0.8333, 0.5, 0.25], ["H", 0.0, 0.8333, 0.25], ["H", 1.0, 0.3333, 0.25], ["O", 0.6124, 0.9913, 0.8387], ["O", 0.3094, 0.6451, 0.6239], ["P", 0.3976, 0.3195, 0.8336], ["O", 0.1832, 0.8017, 0.8832], ["O", 0.0616, 0.5536, 0.6651], ["O", 0.9899, 0.9943, 0.7865], ["P", 0.851, 0.3014, 0.886], ["O", 0.3153, 0.6759, 0.9614], ["O", 0.3597, 0.2159, 0.6167], ["O", 0.5504, 0.3619, 0.8399], ["P", 0.7199, 0.5799, 0.7704], ["O", 0.3034, 0.8378, 0.6617], ["O", 0.8162, 0.9914, 0.9065], ["O", 0.3767, 0.3861, 0.9089], ["P", 0.8537, 0.1725, 0.6511], ["P", 0.6938, 0.7194, 0.8385], ["Hf", 0.4128, 0.5748, 0.7944], ["P", 0.9424, 0.4654, 0.6459], ["O", 0.3717, 0.952, 0.9231], ["O", 0.704, 0.8418, 0.6179], ["O", 0.163, 0.2904, 0.6203], ["O", 0.5959, 0.4084, 0.9703], ["O", 0.9915, 0.2936, 0.8865], ["O", 0.0304, 0.0398, 0.9622], ["O", 0.4599, 0.9449, 0.6185], ["O", 0.8356, 0.4108, 0.8699], ["P", 0.3112, 0.538, 0.7283], ["O", 0.2481, 0.7337, 0.8389], ["P", 0.5968, 0.7274, 0.9419], ["O", 0.7425, 0.3268, 0.7253], ["O", 0.2909, 0.5364, 0.7593], ["O", 0.7264, 0.249, 0.8213], ["O", 0.9466, 0.7548, 0.9153], ["O", 0.1759, 0.046, 0.9206], ["P", 0.4763, 0.2286, 0.6352], ["O", 0.8421, 0.713, 0.6161], ["O", 0.5549, 0.9287, 0.744], ["O", 0.0076, 0.5276, 0.8295], ["O", 0.221, 0.9196, 0.8041], ["O", 0.7501, 0.4954, 0.7915], ["O", 0.0022, 0.4543, 0.618], ["P", 0.1566, 0.5662, 0.8361], ["O", 0.5528, 0.7519, 0.9143], ["O", 0.5276, 0.2104, 0.9227], ["Hf", 0.6983, 0.5681, 0.6532], ["Hf", 0.5195, 0.3836, 0.9313], ["O", 0.2867, 0.3926, 0.7194], ["O", 0.7436, 0.1553, 0.8762], ["O", 0.106, 0.224, 0.9272], ["O", 0.0113, 0.2217, 0.662], ["P", 0.8224, 0.6687, 0.9333], ["O", 0.3118, 0.3341, 0.8569], ["O", 0.845, 0.1553, 0.9656], ["O", 0.5833, 0.5761, 0.7746], ["P", 0.165, 0.2875, 0.6515], ["O", 0.3791, 0.3811, 0.8069], ["O", 0.5249, 0.3479, 0.7162], ["O", 0.8058, 0.7861, 0.6589], ["O", 0.4848, 0.0836, 0.8082], ["P", 0.8503, 0.8758, 0.7853], ["O", 0.6047, 0.2547, 0.6186], ["O", 0.8563, 0.165, 0.6195], ["O", 0.7564, 0.7628, 0.9405], ["O", 0.8368, 0.3169, 0.9174], ["P", 0.3329, 0.0249, 0.8206], ["O", 0.2923, 0.2182, 0.9603], ["Hf", 0.2155, 0.3836, 0.8901], ["P", 0.3037, 0.833, 0.8646], ["O", 0.516, 0.0812, 0.9649], ["O", 0.0801, 0.4622, 0.9664], ["O", 0.625, 0.0425, 0.9222], ["O", 0.8432, 0.7371, 0.7736], ["O", 0.2112, 0.8966, 0.6197], ["O", 0.5421, 0.6315, 0.83], ["O", 0.4752, 0.6391, 0.7253], ["P", 0.6069, 0.9091, 0.7701], ["O", 0.1869, 0.5143, 0.8634], ["O", 0.6747, 0.0515, 0.789], ["O", 0.5404, 0.5627, 0.6819], ["O", 0.8645, 0.6385, 0.9617], ["O", 0.318, 0.1547, 0.8278], ["O", 0.4276, 0.8344, 0.8775], ["P", 0.6299, 0.093, 0.8166], ["O", 0.7451, 0.5069, 0.6907], ["O", 0.5724, 0.5176, 0.6204], ["O", 0.7434, 0.8934, 0.7667], ["O", 0.7751, 0.8308, 0.8147], ["Hf", 0.2797, 0.6419, 0.6641], ["O", 0.515, 0.5748, 0.9536], ["P", 0.6895, 0.4177, 0.717], ["O", 0.968, 0.9729, 0.6213], ["Hf", 0.7729, 0.4505, 0.8321], ["O", 0.7063, 0.8085, 0.8634], ["O", 0.1129, 0.6474, 0.9323], ["O", 0.2585, 0.4359, 0.6636], ["Hf", 0.3924, 0.359, 0.6903], ["O", 0.2318, 0.5375, 0.8129], ["O", 0.2381, 0.5869, 0.7089], ["P", 0.5109, 0.0695, 0.9329], ["P", 0.1826, 0.5737, 0.945], ["O", 0.5178, 0.3338, 0.6588], ["O", 0.7086, 0.7999, 0.7063], ["O", 0.4801, 0.7442, 0.6785], ["Hf", 0.1591, 0.8489, 0.9245], ["O", 0.8393, 0.514, 0.6404], ["O", 0.767, 0.6329, 0.842], ["O", 0.7346, 0.5441, 0.7404], ["O", 0.509, 0.7876, 0.7891], ["Hf", 0.8824, 0.1602, 0.9273], ["P", 0.5661, 0.7071, 0.6978], ["P", 0.8326, 0.8387, 0.6292], ["O", 0.168, 0.8753, 0.9642], ["Hf", 0.6487, 0.9377, 0.8836], ["O", 0.3537, 0.9815, 0.8512], ["P", 0.3418, 0.9322, 0.637], ["P", 0.1533, 0.1295, 0.9426], ["O", 0.75, 0.0527, 0.6662], ["O", 0.7093, 0.5381, 0.9186], ["O", 0.2205, 0.503, 0.9224], ["O", 0.8512, 0.3133, 0.6581], ["O", 0.6106, 0.8315, 0.9644], ["O", 0.228, 0.2079, 0.666], ["O", 0.4084, 0.0837, 0.651]]}, "definitions": "The barrier for holes is the channel's valence edge less the insulator's, and that for electrons is the insulator's conduction edge less the channel's. By our own rule, the glass's valence edge passes over one filled level for every 20 anions, which in oxides usually puts it 0.2 to 0.7 eV under the highest, and with nitrogen can put it further. Its conduction edge passes over up to as many empty levels that are spread over fewer than ten atoms.", "run_times": ["r²SCAN and HSE06 on the channel's crystal (4 atoms): 11 s on 16 vCPUs (Intel Xeon).", "melt, quench and vibrations of the glass with PET-MAD, 6 runs (107 atoms): 994 to 3,502 s each on 4 vCPUs (AMD EPYC, Intel Xeon).", "r²SCAN relaxation of the glass in the DFT code, 6 runs (107 atoms): 301 to 985 s each on 16 vCPUs (AMD EPYC, Intel Xeon).", "levels of the glass in the DFT code, once with HSE06 and twice with dielectric-dependent PBE0, 6 runs (107 atoms): 343 to 1,251 s each on 16 vCPUs (AMD EPYC, Intel Xeon).", "melt and quench of the insulator on the channel with PET-MAD, 10 runs (291 atoms): 804 to 2,392 s each on 16 vCPUs (AMD EPYC, Intel Xeon).", "r²SCAN relaxation of the stack in the DFT code, 10 runs (381 atoms): 483 to 1,028 s each on 16 vCPUs (AMD EPYC, Intel Xeon)."]}